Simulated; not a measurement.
{"formula": "LaPt5Sn2", "space_group": "Immm", "property": "electric field gradients and quadrupole couplings", "method": {"name": "r²SCAN", "program": "dft", "known_error": "These runs use's own PAW data, which differ from the ground state's."}, "notes": ["The gradients are for atoms at rest. Vzz is the tensor's principal value of largest size. A coupling is the size of eQVzz/h, for the isotope's tabulated quadrupole moment Q (Stone, IAEA, INDC(NDS)-0833, 2021). A site's number counts its element's sites in the structure's order.", "Spin–orbit coupling is left out, which can move the gradients at and beside Pt and Sn. In our tests it moved some heavy elements' by next to nothing, and Bi's in Bi₂Se₃ by over half."], "caution": "Some of these results are doubtful; see the notes after them.", "values": {"sites": {"La": {"Vzz_1e21_V_per_m2": 11.5, "asymmetry": 0.48, "isotope": "139La", "quadrupole_coupling_size_MHz": 57.5, "highest_NQR_line_MHz": 12.0}, "Pt1": {"Vzz_1e21_V_per_m2": -2.48, "asymmetry": 0.76, "Vzz_axis": "along c (towards a neighbouring Sn)"}, "Pt2": {"Vzz_1e21_V_per_m2": -11.8, "asymmetry": 0.16, "Vzz_axis": "towards a neighbouring Pt"}, "Sn": {"Vzz_1e21_V_per_m2": 15.5, "asymmetry": 0.06}}}, "structure": {"cell": {"a": 4.07, "b": 7.138, "c": 10.995}, "sites": [["La", "2a", 0, 0, 0], ["Pt", "2d", 0.5, 0, 0.5], ["Pt", "8l", 0, 0.1984, 0.374], ["Sn", "4j", 0.5, 0, 0.2572]], "relaxed_in": "r²SCAN", "starting_structure": "a guess, made by putting other elements into a known structure and scaling its cell"}, "ground_state": {"method": "r²SCAN", "program": "dft", "energy_above_hull_meV_per_atom": 149, "magnetic_order": "none"}, "notes_on_the_results": {"notes": ["By Löwdin's projections in the DFT code, Pt1's d orbitals hold 9.06 electrons, and dxy + dx²−y² − (dxz + dyz)/2 − dz² is +0.06, with z along the axis of Vzz; Pt2's d orbitals hold 9.08 electrons, and dxy + dx²−y² − (dxz + dyz)/2 − dz² is +0.08, with z along the axis of Vzz. These counts move charge from anions to cations, so they compare only between sites with like neighbours, and to about 0.03 electron. A positive imbalance makes Vzz more positive, but uneven p orbitals, which aren't counted, often outweigh it.", "The gradient at Pt1 and Pt2 is what is left of large parts that cancel.", "At La and Sn, a coarser mesh of k-points may change the gradient by up to a quarter, or by 0.04 × 10²¹ V/m² where it is small.", "We haven't compared a gradient at Pt1 and Pt2 with measurement, so the known error doesn't cover it."]}, "run_times": {"this_property": ["r²SCAN single point with electric field gradients (8 atoms, 2,400 k-points): 2.4 min on 4 vCPUs (Intel Xeon).", "r²SCAN single point with electric field gradients on a coarser k-mesh as a check (8 atoms, 1,296 k-points): 78 s on 4 vCPUs (Intel Xeon).", "r²SCAN single point (8 atoms, 540 k-points): 32 s on 4 vCPUs (AMD EPYC).", "Together these used 17 vCPU-minutes."]}}